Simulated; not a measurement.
{"formula": "Sc6Ag5Bi", "space_group": "Immm", "property": "plasma frequency and Fermi velocity", "method": {"name": "r²SCAN", "program": "The DFT code and BoltzTraP2 26.3.1", "known_error": "In our tests on 28 metals, its plasma frequencies missed the measured ones by 13% in the median and were mostly too high, most of all in the magnets Fe and FeSn, at 1.7 and 2.6 times the measured."}, "notes": ["BoltzTraP2 interpolated the bands from 7201 irreducible k-points. The sums over the Fermi surface are at 300 K, without spin–orbit coupling. The plasma frequency is Drude's, unscreened. All electrons are taken to have one mean free path λ, which isn't calculated. Correlations that make electrons heavier are left out."], "structure": {"cell": {"a": 4.882, "b": 6.904, "c": 14.785}, "sites": [["Sc", "4g", 0, 0.2377, 0], ["Sc", "8l", 0, 0.2554, 0.3287], ["Ag", "2b", 0, 0.5, 0.5], ["Ag", "4i", 0, 0, 0.1656], ["Ag", "4j", 0.5, 0, 0.3261], ["Bi", "2c", 0.5, 0.5, 0]], "relaxed_in": "r²SCAN", "starting_structure": "a calculated one from the Alexandria database"}, "values": {"plasma_frequency_eV": 3.0, "rms_fermi_velocity_1e5_m_per_s": 3.08, "resistivity_times_mean_free_path_1e-16_ohm_m2": 18.1, "lowest_plasma_frequency_eV": 2.63, "highest_plasma_frequency_eV": 3.28, "resistivity_times_mean_free_path_along_best_axis_1e-16_ohm_m2": 15.7, "resistivity_times_mean_free_path_along_worst_axis_1e-16_ohm_m2": 23.1}, "ground_state": {"method": "r²SCAN", "program": "dft", "energy_above_hull_meV_per_atom": 49, "magnetic_order": "none"}, "notes_on_the_results": {"notes": ["The plasma frequency is 3.28 eV along c, 3.07 along a and 2.63 along b, with a root mean square of 3.00. On their own k-mesh, these sums have 0.75 states per eV and atom at the Fermi level.", "The resistivity times λ is 15.7 × 10⁻¹⁶ Ω m² along c, 17.0 along a and 23.1 along b, with a harmonic mean of 18.1."]}, "run_times": {"this_property": ["r²SCAN single point with band energies, 17 runs (12 atoms, 200 k-points): from 9 s (bands at 65 k-points) to 57 s (bands at 1,200 k-points) on 16 vCPUs (AMD EPYC), summing to 10 min.", "BoltzTraP2, band interpolation and Boltzmann transport, 5 runs (12 atoms, 7 bands): from 4 s (65 irreducible k-points) to 45 s (2,428 irreducible k-points) on 4 vCPUs (AMD EPYC), summing to 66 s.", "BoltzTraP2, band interpolation and Boltzmann transport (12 atoms, 7 bands, 7,201 irreducible k-points): 3.1 min on 32 vCPUs (AMD EPYC).", "Together these used 4.5 vCPU-hours."]}}